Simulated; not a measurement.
{"formula": "LaIr2Al5", "space_group": "Immm", "property": "Mössbauer parameters", "of": {"nucleus": "193Ir"}, "method": {"name": "r²SCAN", "program": "dft", "known_error": "These runs use's own PAW data, which differ from the ground state's."}, "notes": ["Spin–orbit coupling is left out, which can move the gradients at and beside Ir. In our tests it moved some heavy elements' by next to nothing, and Bi's in Bi₂Se₃ by over half."], "structure": {"cell": {"a": 4.094, "b": 7.296, "c": 9.926}, "sites": [["La", "2a", 0, 0, 0], ["Ir", "4j", 0.5, 0, 0.2613], ["Al", "2d", 0.5, 0, 0.5], ["Al", "8l", 0, 0.1878, 0.339]], "relaxed_in": "r²SCAN", "starting_structure": "a calculated one from the Open Quantum Materials Database"}, "values": {"sites": {"Ir": {"isomer_shift_mm_per_s": 1.27, "quadrupole_splitting_mm_per_s": -0.07}}}, "ground_state": {"method": "r²SCAN", "program": "dft", "energy_above_hull_meV_per_atom": 45, "magnetic_order": "none"}, "notes_on_the_results": {"notes": ["The parameters are for atoms at rest. Velocities are for the γ ray of 73 keV. The splitting has the sign of eQVzz, for the ground level's tabulated quadrupole moment Q of +751 mb (Stone, IAEA, INDC(NDS)-0833, 2021).", "At Ir, a coarser mesh of k-points changes the quadrupole splitting by 0.02 mm/s.", "So its gradient, in 10²¹ V/m², isn't given as a value: Vzz = −0.43 along c (towards a neighbouring Al) and η = 0.10.", "By Löwdin's projections in the DFT code, Ir's d orbitals hold 8.25 electrons, and dxy + dx²−y² − (dxz + dyz)/2 − dz² is +0.01, with z along the axis of Vzz. These counts move charge from anions to cations, so they compare only between sites with like neighbours, and to about 0.03 electron. A positive imbalance makes Vzz more positive, but uneven p orbitals, which aren't counted, often outweigh it.", "The isomer shift is against Ir metal, from the density at the nucleus by a straight line that is fitted to the measured shifts of 7 sites. So few sites make the known error itself unsure, and five of them are complex ions, which we calculated in salts of our own choice."]}, "run_times": {"this_property": ["r²SCAN single point with electric field gradients (8 atoms, 2,880 k-points): 2.3 min on 4 vCPUs (Intel Xeon).", "r²SCAN single point with electric field gradients on a coarser k-mesh as a check (8 atoms, 1,536 k-points): 49 s on 4 vCPUs (Intel Xeon).", "r²SCAN single point (8 atoms, 576 k-points): 22 s on 4 vCPUs (AMD EPYC).", "Together these used 14 vCPU-minutes."]}}